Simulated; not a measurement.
{"formula": "AsSeS", "space_group": "P2_1", "property": "spontaneous polarisation and its reversal", "method": {"name": "r²SCAN+rVV10, by the Berry phase along a path from a relaxed non-polar structure, at 0 K", "program": "The DFT code, with our own scripts for that structure, the path, the branch and the barrier", "known_error": "In our tests on 22 ferroelectric phases, the polarisation at 0 K was typically 28% from the one measured at finite temperature and usually too high, by half or more in all five with barriers under 5 meV per atom. At worst it was 6.6 times the measured one in SrBi₂Ta₂O₉ and 3.5 times in Sn₂P₂S₆, or 1.9 and 2.3 times other published values, which we took up only after seeing those misses. No measurement tests the barrier or the field."}, "notes": ["The reference was relaxed with its symmetry held, and is given with its own axes, origin and order of sites.", "The search went on to far references, which take a large shear, or a shift of over 1.2 Å for some atom or 0.56 Å as a root mean square.", "Of six far references that were found, DFT was given only the two that a learned potential, PET-OMat, chose after relaxing each itself. No value here is the potential's.", "References were sought only in the crystal's primitive cell. An antipolar order that needs a larger cell wasn't tried, and could lie far lower, even below the crystal.", "The remaining notes are on the crystal's structure and ground state.", "The gap in r²SCAN+rVV10 is typically 20 to 30% too narrow, by our tests."], "caution": "Some of these results are doubtful; see the notes after them.", "structure": {"cell": {"a": 6.556, "b": 7.584, "c": 6.626, "beta": 103.28}, "sites": [["As", "2a", 0.2211, 0, 0.3052], ["As", "2a", 0.2375, 0.5078, 0.1132], ["Se", "2a", 0.1043, 0.4035, 0.6061], ["Se", "2a", 0.3041, 0.6287, 0.7955], ["S", "2a", 0.1144, 0.0592, 0.9633], ["S", "2a", 0.3796, 0.7331, 0.324]], "relaxed_in": "r²SCAN+rVV10", "starting_structure": "a calculated one from the Alexandria database"}, "values": {"spontaneous_polarisation_μC_per_cm2": 0, "switching_barrier_upper_bound_meV_per_atom": 1.7, "polar_well_depth_upper_bound_meV_per_atom": -0.8, "ideal_switching_field_upper_bound_MV_per_cm": null, "reference_band_gap_eV": 1.39, "reference_energy_above_the_crystal_meV_per_atom": -0.8, "reference_structure": {"space_group": "C222_1", "cell": {"a": 7.685, "b": 11.071, "c": 7.478}, "sites": [["As", "8c", 0.231, 0.0661, 0.2561], ["Se", "8c", 0.0945, 0.2493, 0.3719], ["S", "4a", 0.6211, 0, 0], ["S", "4b", 0, 0.9402, 0.25]]}}, "ground_state": {"method": "r²SCAN+rVV10", "program": "dft", "energy_above_hull_meV_per_atom": 82, "magnetic_order": "none"}, "notes_on_the_results": {"notes": ["The polarisation is under 0.3 μC/cm², which the calculation doesn't resolve, and is given as 0. The polarisation is the change from the reference, a non-polar structure halfway to the reversed crystal, on the one branch that the Berry phase follows over 7 points of a path from there to the crystal, which are interpolated and not relaxed. It is the charge that this route carries, and one that moves other atoms, or turns whole molecules, can give another size or the opposite sign.", "Barrier to reversal: at most 1.7 meV per atom, which is the rise out of the reference, since that lies lower. The crystal needs only 0.9 meV per atom, or less, to fall into it, over a hump at 35% of the way. The points between the two are interpolated and not relaxed, and another route could be easier.", "No switching field is given, since the polarisation is under 1 μC/cm².", "The path has a gap at every point that was calculated.", "A far one, in space group C222_1, lies 267 meV per atom above the crystal. It gives no polarisation, since it has no gap, or one under 0.15 eV, in r²SCAN+rVV10 (whose gaps are usually too narrow).", "A far one, in space group Cmce, lies 422 meV per atom above the crystal. It gives no polarisation, since it has no gap, or one under 0.15 eV, in r²SCAN+rVV10 (whose gaps are usually too narrow).", "The reference lies below the crystal, so the crystal is at best metastable.", "The remaining notes are on the crystal's structure and ground state.", "The crystal's relaxation moved far from the starting structure."]}, "run_times": {"this_property": ["r²SCAN+rVV10 relaxation, 2 runs (12 atoms, 32 k-points): 54 s (11 steps) and 98 s (18 steps) on 4 vCPUs (Intel Xeon).", "r²SCAN+rVV10 relaxation, 7 runs (12 atoms): from 10 s (36 k-points, 5 steps) to 53 s (144 k-points, 12 steps) on 16 vCPUs (Intel Xeon), summing to 3.2 min.", "r²SCAN+rVV10 single point with band energies, 2 runs (12 atoms, 36 k-points): 10 s (bands at 37 k-points) and 13 s (bands at 56 k-points) on 16 vCPUs (Intel Xeon).", "r²SCAN+rVV10 single point with band energies, 2 runs (12 atoms, 36 k-points): 23 s (bands at 10 k-points) and 37 s (bands at 18 k-points) on 4 vCPUs (Intel Xeon).", "r²SCAN+rVV10 single point with Berry-phase polarisation (12 atoms, 5×5×5 k-mesh): 30 s on 4 vCPUs (Intel Xeon).", "r²SCAN+rVV10 single point with Berry-phase polarisation, 6 runs (12 atoms, 5×5×5 k-mesh): 8 to 20 s each on 16 vCPUs, summing to 90 s.", "The learned potential PET-OMat, screening of polarisation-switching paths (12 atoms, 6 paths): 24 s on 4 vCPUs (AMD EPYC).", "r²SCAN+rVV10 single point (12 atoms, 320 k-points): 19 s on 16 vCPUs (Intel Xeon).", "Together these used 1.7 vCPU-hours."]}}